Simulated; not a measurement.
{"material": "amorphous Si₀.₆Al₀.₄O₁.₁N₀.₄₇ on 4H-SiC", "family": "amorphous insulators on GaN and silicon carbide", "design": {"channel": "4H-SiC", "host": "Si", "guest": "Al", "share": 0.4, "nitrogen": 0.3}, "what": "one cell of amorphous Si₀.₆Al₀.₄O₁.₁N₀.₄₇", "formula": "Al19N23O52Si29", "method": "Quenched from the melt with the learned potential PET-MAD, which also gave the vibrations, and relaxed with its cell in r²SCAN (our DFT code). The gap with vibrations is from one snapshot, so its difference from the gap at rest is noisy. A gap is at Γ. It passes over one filled level for every 20 anions, and up to as many empty ones that are spread over fewer than ten atoms. The optical permittivity is from r²SCAN in VASP.", "check_against_measurements": {"summary": "Barriers for holes were compared with 18 photoemission values from three groups, mostly of simple oxides on GaN. A change of insulator within one group's values was 0.63 eV off, against 1.03 eV for predicting no change, but among the metal oxides alone it was hardly better than predicting no change. Barriers for electrons failed the same check (1.6 eV off, no better than no change), and oxynitrides, the interface's own dipole and the other properties are unchecked.", "properties": {"barrier for holes": {"bar": "missed, with an error in a change of 0.63 eV, where 0.5 was allowed and predicting no change gives 1.03", "least_change_taken_as_resolved": "0.65 eV"}}, "failed": {"barrier for electrons": "an error in a change of 1.63 eV, against a bar of 0.50 and 1.60 for predicting no change"}}, "known_limit": "Against 12 measured cases on GaN and SiC, ten of this method's conduction edges were within about 0.8 eV, as often high as low. MgO's was about 3 eV too low, and that of an oxide of Al and Ti 1.5 eV too high. So a change in the barrier for electrons between insulators was no better than predicting none.", "caveats": ["By our own rule, a cell is partly crystallised if its cations' strongest Bragg peak is over half a perfect crystal's. Glassy ones have 0.15 to 0.4 of it, and some lie between.", "The hybrid's gaps of these glasses can miss those of real films by about 2 eV either way. Silica's is 9.9 eV against a measured 8.9 (Afanas'ev and Stesmans, 2000), and MgO's barriers on GaN are 2.3 eV for holes and 0.1 for electrons, against a measured 1.2 and 2.8 (Supardan and colleagues, 2019)."], "quench_ps": 13.8, "partly_crystallised": false, "density_g_cm3": 2.61, "optical_permittivity_zz": 2.785, "gap_ev": {"r2scan": 3.601, "hse06": 4.512, "dielectric_dependent_pbe0": 6.239, "dielectric_dependent_pbe0_with_vibrations": 6.258}, "cations": {"Al": {"anions_around": 4.158, "median_bond_angstrom": 1.845}, "Si": {"anions_around": 4.0, "median_bond_angstrom": 1.668}}, "largest_force_left_ev_angstrom": 0.059, "structure_from_learned_potential": {"lattice_angstrom": [[11.679, 0.0, 0.0], [0.0, 11.679, 0.0], [0.0, 0.0, 11.679]], "sites_fractional": [["O", 0.8403, 0.25, 0.1335], ["O", 0.5384, 0.1037, 0.4787], ["N", 0.4693, 0.0245, 0.2933], ["O", 0.9641, 0.7029, 0.135], ["N", 0.8694, 0.2397, 0.5174], ["O", 0.0194, 0.068, 0.9327], ["O", 0.7221, 0.4322, 0.527], ["Si", 0.9881, 0.5858, 0.4799], ["N", 0.5373, 0.766, 0.311], ["O", 0.5518, 0.5254, 0.3557], ["O", 0.7263, 0.1249, 0.6917], ["N", 0.9481, 0.4512, 0.4649], ["N", 0.2876, 0.019, 0.9351], ["N", 0.3269, 0.825, 0.1466], ["Si", 0.4463, 0.503, 0.8924], ["O", 0.0523, 0.0517, 0.4189], ["Si", 0.6413, 0.671, 0.8855], ["Al", 0.9598, 0.6423, 0.7426], ["Si", 0.9515, 0.3866, 0.8316], ["Si", 0.1982, 0.6105, 0.6277], ["O", 0.147, 0.8928, 0.7419], ["Si", 0.3526, 0.3067, 0.5296], ["Si", 0.2327, 0.2745, 0.3621], ["Al", 0.0534, 0.5544, 0.117], ["Si", 0.4619, 0.9475, 0.6207], ["Si", 0.1753, 0.3192, 0.1241], ["Al", 0.465, 0.8758, 0.2144], ["O", 0.107, 0.3273, 0.6239], ["N", 0.6861, 0.992, 0.8854], ["Al", 0.5532, 0.0928, 0.1658], ["Al", 0.4557, 0.2571, 0.7444], ["Al", 0.0628, 0.9511, 0.6401], ["O", 0.1154, 0.875, 0.5154], ["O", 0.3045, 0.5235, 0.6541], ["Si", 0.8552, 0.7501, 0.4765], ["Si", 0.4079, 0.0704, 0.4246], ["Al", 0.2669, 0.8422, 0.4967], ["N", 0.1664, 0.4526, 0.0811], ["O", 0.4677, 0.427, 0.771], ["O", 0.113, 0.6393, 0.7337], ["Si", 0.6012, 0.9057, 0.9741], ["N", 0.6639, 0.1421, 0.267], ["Al", 0.6213, 0.7103, 0.6225], ["N", 0.4985, 0.063, 0.7241], ["Si", 0.8579, 0.3917, 0.0922], ["O", 0.5265, 0.1917, 0.0656], ["Al", 0.1752, 0.5069, 0.9367], ["N", 0.9278, 0.2595, 0.7792], ["O", 0.903, 0.8831, 0.4731], ["N", 0.5341, 0.5855, 0.5978], ["Si", 0.6076, 0.055, 0.3672], ["Si", 0.2667, 0.1592, 0.925], ["O", 0.0077, 0.0262, 0.1448], ["Al", 0.0964, 0.4041, 0.4974], ["Al", 0.7974, 0.8567, 0.893], ["N", 0.3567, 0.9705, 0.5167], ["O", 0.1187, 0.4008, 0.8315], ["N", 0.3312, 0.1943, 0.4348], ["O", 0.8939, 0.1515, 0.303], ["Si", 0.1784, 0.3089, 0.7354], ["O", 0.5727, 0.5882, 0.1437], ["O", 0.1708, 0.1873, 0.8091], ["Al", 0.9961, 0.7495, 0.9848], ["Si", 0.5119, 0.6226, 0.2681], ["O", 0.4747, 0.8913, 0.926], ["O", 0.0576, 0.2723, 0.1746], ["O", 0.9187, 0.5036, 0.7701], ["O", 0.9144, 0.7494, 0.8438], ["Si", 0.6262, 0.4973, 0.0533], ["Al", 0.9766, 0.1774, 0.4298], ["O", 0.3734, 0.8914, 0.725], ["O", 0.9022, 0.8851, 0.0002], ["O", 0.5708, 0.9497, 0.1102], ["O", 0.6741, 0.9375, 0.388], ["O", 0.2663, 0.7415, 0.6239], ["Si", 0.2811, 0.7217, 0.2419], ["O", 0.0978, 0.2714, 0.4002], ["O", 0.0466, 0.8615, 0.2913], ["Al", 0.2679, 0.8704, 0.0029], ["O", 0.9217, 0.6724, 0.5859], ["Si", 0.257, 0.8133, 0.7544], ["N", 0.127, 0.5666, 0.513], ["O", 0.3138, 0.5235, 0.8979], ["Si", 0.8276, 0.3689, 0.4674], ["O", 0.507, 0.6274, 0.8765], ["O", 0.0695, 0.6149, 0.9707], ["O", 0.2653, 0.2966, 0.2331], ["Si", 0.6118, 0.8167, 0.4306], ["N", 0.5178, 0.4159, 0.9884], ["Si", 0.779, 0.2266, 0.2663], ["O", 0.3096, 0.2815, 0.669], ["N", 0.716, 0.7287, 0.4876], ["Al", 0.4075, 0.9901, 0.8408], ["N", 0.9441, 0.6808, 0.3766], ["O", 0.7217, 0.4141, 0.1061], ["Si", 0.0184, 0.7294, 0.2602], ["O", 0.7779, 0.3448, 0.3336], ["O", 0.2735, 0.7756, 0.3694], ["N", 0.6781, 0.7842, 0.9678], ["O", 0.1074, 0.8621, 0.013], ["N", 0.9732, 0.0617, 0.6748], ["O", 0.5905, 0.2266, 0.8431], ["O", 0.2114, 0.2227, 0.0319], ["O", 0.2738, 0.7728, 0.8821], ["Si", 0.0247, 0.9202, 0.4134], ["Al", 0.9677, 0.1622, 0.1703], ["Si", 0.6372, 0.0926, 0.7874], ["Al", 0.0172, 0.1354, 0.8044], ["O", 0.6869, 0.705, 0.7576], ["Al", 0.8619, 0.1779, 0.6578], ["O", 0.9147, 0.39, 0.966], ["N", 0.4757, 0.369, 0.5629], ["Si", 0.4425, 0.4923, 0.6458], ["O", 0.2587, 0.3848, 0.4544], ["O", 0.9331, 0.4777, 0.1656], ["O", 0.6975, 0.5601, 0.9496], ["Si", 0.5046, 0.2708, 0.9582], ["Al", 0.5884, 0.4798, 0.4909], ["O", 0.1437, 0.6626, 0.2286], ["N", 0.3823, 0.2383, 0.8838], ["Si", 0.0132, 0.9682, 0.0227], ["N", 0.5492, 0.8453, 0.5675], ["O", 0.3722, 0.6161, 0.2442]]}, "structure_after_r2scan": {"lattice_angstrom": [[11.626, -0.025, 0.146], [-0.025, 11.596, -0.086], [0.146, -0.086, 11.714]], "sites_fractional": [["O", 0.8401, 0.2509, 0.1342], ["O", 0.5363, 0.1041, 0.4786], ["N", 0.4695, 0.0228, 0.2939], ["O", 0.9658, 0.7051, 0.1376], ["N", 0.8691, 0.2385, 0.5192], ["O", 0.0164, 0.0711, 0.9388], ["O", 0.721, 0.4351, 0.5299], ["Si", 0.9905, 0.586, 0.4808], ["N", 0.54, 0.7673, 0.3095], ["O", 0.5571, 0.5272, 0.3526], ["O", 0.7243, 0.1278, 0.6898], ["N", 0.9494, 0.4505, 0.4685], ["N", 0.2859, 0.0177, 0.9362], ["N", 0.3305, 0.8221, 0.1448], ["Si", 0.4477, 0.5018, 0.8888], ["O", 0.0533, 0.0533, 0.4215], ["Si", 0.6447, 0.6708, 0.8815], ["Al", 0.9577, 0.6425, 0.7419], ["Si", 0.952, 0.3865, 0.8318], ["Si", 0.199, 0.6091, 0.6272], ["O", 0.1469, 0.8914, 0.7451], ["Si", 0.3534, 0.307, 0.5272], ["Si", 0.2344, 0.2753, 0.3605], ["Al", 0.0517, 0.555, 0.1161], ["Si", 0.4609, 0.9496, 0.6197], ["Si", 0.1738, 0.3211, 0.1259], ["Al", 0.4675, 0.8741, 0.2127], ["O", 0.1096, 0.3238, 0.623], ["N", 0.6881, 0.9933, 0.8832], ["Al", 0.5504, 0.095, 0.166], ["Al", 0.4546, 0.2493, 0.7458], ["Al", 0.06, 0.9453, 0.6468], ["O", 0.1138, 0.8745, 0.5183], ["O", 0.3028, 0.5206, 0.6551], ["Si", 0.8555, 0.7495, 0.4774], ["Si", 0.4064, 0.069, 0.4252], ["Al", 0.2665, 0.8407, 0.4982], ["N", 0.1665, 0.4537, 0.0805], ["O", 0.4689, 0.4233, 0.7668], ["O", 0.1112, 0.6401, 0.7324], ["Si", 0.6016, 0.9066, 0.9714], ["N", 0.6614, 0.1446, 0.2656], ["Al", 0.6209, 0.7118, 0.6212], ["N", 0.4974, 0.0671, 0.7246], ["Si", 0.8559, 0.393, 0.0923], ["O", 0.5189, 0.1929, 0.0676], ["Al", 0.1756, 0.5054, 0.9364], ["N", 0.9282, 0.2579, 0.7799], ["O", 0.9017, 0.8836, 0.4752], ["N", 0.5315, 0.5881, 0.5966], ["Si", 0.6071, 0.0554, 0.3652], ["Si", 0.2621, 0.1579, 0.9256], ["O", 0.0136, 0.0266, 0.1485], ["Al", 0.0973, 0.4029, 0.4995], ["Al", 0.8013, 0.8599, 0.8936], ["N", 0.3548, 0.9714, 0.5198], ["O", 0.1186, 0.3995, 0.8304], ["N", 0.3308, 0.194, 0.4314], ["O", 0.8918, 0.1504, 0.3019], ["Si", 0.1777, 0.3044, 0.7343], ["O", 0.5739, 0.5914, 0.1402], ["O", 0.1689, 0.1834, 0.8082], ["Al", 0.9955, 0.7488, 0.9859], ["Si", 0.5144, 0.6232, 0.2672], ["O", 0.4753, 0.8924, 0.9239], ["O", 0.0549, 0.2773, 0.1811], ["O", 0.9184, 0.5027, 0.7705], ["O", 0.9155, 0.7511, 0.8449], ["Si", 0.6262, 0.4985, 0.0489], ["Al", 0.9759, 0.1785, 0.4256], ["O", 0.3738, 0.8922, 0.7254], ["O", 0.9018, 0.8861, 0.0043], ["O", 0.5704, 0.9514, 0.1077], ["O", 0.6763, 0.9396, 0.3859], ["O", 0.2683, 0.7407, 0.6236], ["Si", 0.2831, 0.7209, 0.2417], ["O", 0.0984, 0.2723, 0.3989], ["O", 0.0499, 0.8628, 0.2939], ["Al", 0.2705, 0.8677, 0.0032], ["O", 0.9207, 0.6738, 0.587], ["Si", 0.2575, 0.8123, 0.7551], ["N", 0.1295, 0.5669, 0.5122], ["O", 0.3147, 0.523, 0.895], ["Si", 0.8275, 0.3687, 0.4717], ["O", 0.5099, 0.6267, 0.874], ["O", 0.0681, 0.6136, 0.9702], ["O", 0.266, 0.2981, 0.2308], ["Si", 0.6137, 0.8177, 0.4291], ["N", 0.5168, 0.4172, 0.9855], ["Si", 0.7787, 0.2277, 0.2673], ["O", 0.3119, 0.2776, 0.6678], ["N", 0.7158, 0.7284, 0.4849], ["Al", 0.4077, 0.9906, 0.8416], ["N", 0.9477, 0.6798, 0.3783], ["O", 0.7186, 0.4137, 0.1025], ["Si", 0.021, 0.7303, 0.2614], ["O", 0.7795, 0.3453, 0.3376], ["O", 0.2735, 0.7785, 0.3683], ["N", 0.6791, 0.7851, 0.9648], ["O", 0.1082, 0.861, 0.0128], ["N", 0.9656, 0.0528, 0.6832], ["O", 0.5889, 0.2252, 0.8471], ["O", 0.2026, 0.22, 0.0331], ["O", 0.2748, 0.7697, 0.8805], ["Si", 0.0256, 0.9209, 0.4171], ["Al", 0.9686, 0.1635, 0.1687], ["Si", 0.6381, 0.0938, 0.7887], ["Al", 0.0124, 0.1319, 0.8083], ["O", 0.6905, 0.7043, 0.7529], ["Al", 0.8633, 0.1755, 0.6591], ["O", 0.9162, 0.3911, 0.9669], ["N", 0.4756, 0.3722, 0.5542], ["Si", 0.4422, 0.4909, 0.644], ["O", 0.2603, 0.3854, 0.4539], ["O", 0.9289, 0.4807, 0.1664], ["O", 0.7004, 0.5597, 0.9448], ["Si", 0.5001, 0.2709, 0.96], ["Al", 0.5892, 0.4828, 0.4877], ["O", 0.1458, 0.6627, 0.2277], ["N", 0.3781, 0.2395, 0.8858], ["Si", 0.0148, 0.9683, 0.0258], ["N", 0.5501, 0.8477, 0.5665], ["O", 0.3739, 0.6146, 0.2467]]}, "run_times": ["r²SCAN and HSE06 on the channel's crystal in our DFT code (8 atoms): 8 s on 16 vCPUs (Intel Xeon).", "melt, quench and vibrations of the glass with PET-MAD, 6 runs (123 atoms): 1,863 to 3,898 s each on 4 vCPUs (AMD EPYC).", "r²SCAN relaxation of the glass in our DFT code, 6 runs (123 atoms): 107 to 436 s each on 16 vCPUs (AMD EPYC, Intel Xeon).", "levels of the glass in our DFT code, once with HSE06 and twice with dielectric-dependent PBE0, 6 runs (123 atoms): 166 to 406 s each on 16 vCPUs (AMD EPYC, Intel Xeon).", "melt and quench of the insulator on the channel with PET-MAD, 10 runs (294 atoms): 638 to 1,647 s each on 16 vCPUs (AMD EPYC, Intel Xeon).", "r²SCAN relaxation of the stack in our DFT code, 10 runs (390 atoms): 145 to 636 s each on 16 vCPUs (AMD EPYC, Intel Xeon)."]}